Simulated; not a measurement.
{"material": "Al₀.₄₃₇₅Ga₀.₅₆₂₅N/In₀.₁₈₇₅Al₀.₃₇₅Ga₀.₄₃₇₅N on GaN(0001)", "family": "junctions of wurtzite nitrides and oxides", "design": {"substrate": "GaN", "face": "0001", "first": "Al0.4375Ga0.5625N", "second": "In0.1875Al0.375Ga0.4375N"}, "junction": "Al₀.₄₃₇₅Ga₀.₅₆₂₅N/In₀.₁₈₇₅Al₀.₃₇₅Ga₀.₄₃₇₅N on GaN(0001)", "substrate": "GaN", "face": "0001", "method": "VASP. Each layer is strained to the substrate's lattice and relaxed in r²SCAN+rVV10. Its band edges are HSE06's, plus the shift that spin–orbit coupling gives the valence edge in r²SCAN. A superlattice of the two, relaxed in r²SCAN, lines them up. An alloy's conduction edge is the centre of its lowest unfolded valley.", "check_against_measurements": {"summary": "Against ten measured wurtzite junctions, all with GaN or ZnO as one side, changes in the barrier for holes were worse than predicting none. That comes from ScAlN on GaN, which missed a second-hand value (Jin et al., 2020, as quoted by Lonergan et al., 2026) by 0.79 eV. Our DFT code gives the same barrier within 0.01, and the cause is unchecked. Scandium was left out of these rules after that was seen. The other nine missed by 0.07 on average, where their measured barriers average only 0.11 and none is over 0.25, so they miss the bar too. Of four barriers for electrons, two came out at about half the measured value, and one at over twice it. Larger barriers are unchecked, and the gaps weren't scored.", "properties": {"barrier for electrons": {"bar": "missed, with only four measured junctions against the six needed, which were 0.18 eV off on barriers that average 0.33", "least_change_taken_as_resolved": "0.35 eV"}, "barrier for holes": {"bar": "missed, with an error in a change of 0.25 eV, or 0.09 without one junction with scandium, where predicting no change has 0.17 and the bar is half of that", "least_change_taken_as_resolved": "0.35 eV"}}, "failed": {"barrier for holes, counting one junction with scandium, which was then left out of the family": "an error in a change of 0.25 eV, against a bar of 0.09 and 0.17 for predicting no change"}}, "limits": "The atoms are at rest and the interfaces abrupt. Each layer is taken as coherent and uniform, whether or not it could be grown so. This method's gaps are mostly too small, by up to about 0.3 eV in cubic III–V compounds, 0.5 in cubic II–VI ones and 0.9 in ZnO, so it can close a narrow gap that is really open. On this polar face the layers' polarisation gives them fields. The barriers are the steps at the interfaces, without those. An alloy's small cell can split its top valence bands without any strain, which lifts its valence edge. The small cell also mixes the valleys, so the conduction edge can lie 0.3 eV above the cell's lowest level, and is then uncertain by about 0.1. The line-up is the mean over two cuts of the alloy's cell, of which the first is shown.", "definition": "A barrier is the step in energy that a carrier meets in passing from the first layer into the second, as the mean of the superlattice's two interfaces. For electrons it is the second layer's conduction edge less the first's, and for holes the first layer's valence edge less the second's.", "barriers_eV": {"HSE06": {"electrons": -0.584, "holes": -0.217}, "HSE06 with spin–orbit coupling": {"electrons": -0.584, "holes": -0.218}}, "alignment_as_calculated": "of type I, with both carriers in the second layer, though its smaller barrier is near enough to zero for the method's error to change the type", "fields_along_0001_in_the_superlattices_layers_MV_per_cm": [2.0, -2.3], "first_layer": {"material": "Al0.4375Ga0.5625N", "cell": "one special quasirandom structure of 32 atoms", "unstrained_a_by_Vegards_law_A": 3.147, "mean_strain_in_plane_percent": 1.11, "strain_along_growth_axis_percent": -0.41, "mean_tensile_stress_in_plane_GPa": 5.3, "mean_bond_lengths_A": {"Al–N": 1.905, "Ga–N": 1.956}, "band_gap_eV": {"HSE06": 4.002, "HSE06 with spin–orbit coupling": 4.003}, "HSE06_valleys_above_conduction_edge_eV": {"Γ": [0.0], "U": [1.68, 1.68, 1.68], "M": [2.38, 2.34, 2.36], "K": [2.34]}, "r2SCAN_splitting_of_top_two_valence_bands_by_strain_and_the_cells_low_symmetry_eV": 0.102, "structure_before_relaxing": {"cell_A": [[6.364, 0.0, 0.0], [-3.182, 5.511, 0.0], [0.0, 0.0, 10.111]], "symbols": ["Al", "N", "Al", "N", "Ga", "N", "Ga", "N", "Al", "N", "Al", "N", "Ga", "N", "Ga", "N", "Ga", "N", "Ga", "N", "Al", "N", "Ga", "N", "Ga", "N", "Al", "N", "Ga", "N", "Al", "N"], "positions_A": [[0.0, 1.837, 1.264], [0.0, 1.837, 3.16], [1.591, 0.919, 3.792], [1.591, 0.919, 0.632], [0.0, 1.837, 6.319], [0.0, 1.837, 8.215], [1.591, 0.919, 8.847], [1.591, 0.919, 5.687], [-1.591, 4.593, 1.264], [-1.591, 4.593, 3.16], [0.0, 3.674, 3.792], [0.0, 3.674, 0.632], [-1.591, 4.593, 6.319], [-1.591, 4.593, 8.215], [0.0, 3.674, 8.847], [0.0, 3.674, 5.687], [3.182, 1.837, 1.264], [3.182, 1.837, 3.16], [4.773, 0.919, 3.792], [4.773, 0.919, 0.632], [3.182, 1.837, 6.319], [3.182, 1.837, 8.215], [4.773, 0.919, 8.847], [4.773, 0.919, 5.687], [1.591, 4.593, 1.264], [1.591, 4.593, 3.16], [3.182, 3.674, 3.792], [3.182, 3.674, 0.632], [1.591, 4.593, 6.319], [1.591, 4.593, 8.215], [3.182, 3.674, 8.847], [3.182, 3.674, 5.687]]}, "structure_after_relaxing": {"cell_A": [[6.364, 0.0, 0.0], [-3.182, 5.511, 0.0], [0.0, 0.0, 10.137]], "symbols": ["Al", "N", "Al", "N", "Ga", "N", "Ga", "N", "Al", "N", "Al", "N", "Ga", "N", "Ga", "N", "Ga", "N", "Ga", "N", "Al", "N", "Ga", "N", "Ga", "N", "Al", "N", "Ga", "N", "Al", "N"], "positions_A": [[0.004, 1.837, 1.272], [0.036, 1.854, 3.171], [1.59, 0.916, 3.771], [1.558, 0.897, 0.693], [0.008, 1.84, 6.3], [0.004, 1.841, 8.246], [1.594, 0.918, 8.867], [1.627, 0.935, 5.672], [-1.596, 4.592, 1.271], [-1.597, 4.593, 3.182], [-0.005, 3.673, 3.758], [-0.037, 3.655, 0.704], [-1.592, 4.592, 6.301], [-1.624, 4.574, 8.258], [-0.006, 3.675, 8.879], [-0.002, 3.676, 5.651], [3.18, 1.845, 1.264], [3.147, 1.861, 3.213], [4.774, 0.922, 3.787], [4.807, 0.941, 0.676], [3.174, 1.842, 6.308], [3.175, 1.878, 8.216], [4.767, 0.924, 8.853], [4.738, 0.937, 5.739], [1.601, 4.588, 1.263], [1.597, 4.553, 3.218], [3.188, 3.675, 3.786], [3.222, 3.694, 0.616], [1.592, 4.583, 6.311], [1.621, 4.569, 8.273], [3.185, 3.67, 8.855], [3.184, 3.634, 5.678]]}}, "second_layer": {"material": "In0.1875Al0.375Ga0.4375N", "cell": "one special quasirandom structure of 32 atoms", "unstrained_a_by_Vegards_law_A": 3.219, "mean_strain_in_plane_percent": -1.15, "strain_along_growth_axis_percent": 0.83, "mean_tensile_stress_in_plane_GPa": -4.8, "mean_bond_lengths_A": {"Al–N": 1.896, "Ga–N": 1.952, "In–N": 2.095}, "band_gap_eV": {"HSE06": 3.202, "HSE06 with spin–orbit coupling": 3.201}, "HSE06_valleys_above_conduction_edge_eV": {"Γ": [0.0], "U": [2.04, 2.04, 2.04], "K": [2.69], "M": [3.06, 3.0, 2.99]}, "r2SCAN_splitting_of_top_two_valence_bands_by_strain_and_the_cells_low_symmetry_eV": 0.043, "structure_before_relaxing": {"cell_A": [[6.364, 0.0, 0.0], [-3.182, 5.511, 0.0], [0.0, 0.0, 10.476]], "symbols": ["Ga", "N", "Ga", "N", "In", "N", "Al", "N", "Ga", "N", "Ga", "N", "Al", "N", "In", "N", "Al", "N", "In", "N", "Al", "N", "Ga", "N", "Al", "N", "Ga", "N", "Al", "N", "Ga", "N"], "positions_A": [[0.0, 1.837, 1.31], [0.0, 1.837, 3.274], [1.591, 0.919, 3.929], [1.591, 0.919, 0.655], [0.0, 1.837, 6.548], [0.0, 1.837, 8.512], [1.591, 0.919, 9.167], [1.591, 0.919, 5.893], [-1.591, 4.593, 1.31], [-1.591, 4.593, 3.274], [0.0, 3.674, 3.929], [0.0, 3.674, 0.655], [-1.591, 4.593, 6.548], [-1.591, 4.593, 8.512], [0.0, 3.674, 9.167], [0.0, 3.674, 5.893], [3.182, 1.837, 1.31], [3.182, 1.837, 3.274], [4.773, 0.919, 3.929], [4.773, 0.919, 0.655], [3.182, 1.837, 6.548], [3.182, 1.837, 8.512], [4.773, 0.919, 9.167], [4.773, 0.919, 5.893], [1.591, 4.593, 1.31], [1.591, 4.593, 3.274], [3.182, 3.674, 3.929], [3.182, 3.674, 0.655], [1.591, 4.593, 6.548], [1.591, 4.593, 8.512], [3.182, 3.674, 9.167], [3.182, 3.674, 5.893]]}, "structure_after_relaxing": {"cell_A": [[6.364, 0.0, 0.0], [-3.182, 5.511, 0.0], [0.0, 0.0, 10.491]], "symbols": ["Ga", "N", "Ga", "N", "In", "N", "Al", "N", "Ga", "N", "Ga", "N", "Al", "N", "In", "N", "Al", "N", "In", "N", "Al", "N", "Ga", "N", "Al", "N", "Ga", "N", "Al", "N", "Ga", "N"], "positions_A": [[0.026, 1.814, 1.303], [0.099, 1.88, 3.256], [1.624, 0.927, 3.909], [1.639, 0.905, 0.613], [0.027, 1.839, 6.593], [0.023, 1.716, 8.7], [1.593, 0.897, 9.198], [1.734, 0.862, 5.856], [-1.614, 4.592, 1.346], [-1.604, 4.59, 3.299], [0.023, 3.691, 3.902], [0.028, 3.698, 0.839], [-1.592, 4.614, 6.5], [-1.692, 4.7, 8.405], [-0.023, 3.723, 9.228], [0.009, 3.824, 5.879], [3.166, 1.843, 1.254], [3.085, 1.907, 3.129], [4.741, 0.92, 3.929], [4.732, 0.879, 0.714], [3.168, 1.834, 6.592], [3.129, 1.817, 8.518], [4.748, 0.894, 9.213], [4.64, 0.86, 6.033], [1.615, 4.572, 1.321], [1.622, 4.486, 3.189], [3.174, 3.655, 3.943], [3.155, 3.657, 0.638], [1.598, 4.597, 6.548], [1.677, 4.639, 8.425], [3.181, 3.688, 9.146], [3.181, 3.662, 5.942]]}}, "superlattice_before_relaxing": {"cell_A": [[6.364, 0.0, 0.0], [-3.182, 5.511, 0.0], [0.0, 0.0, 30.941]], "symbols": ["Al", "N", "Al", "N", "Ga", "N", "Ga", "N", "Al", "N", "Al", "N", "Ga", "N", "Ga", "N", "Ga", "N", "Ga", "N", "Al", "N", "Ga", "N", "Ga", "N", "Al", "N", "Ga", "N", "Al", "N", "Al", "N", "Al", "N", "Al", "N", "Al", "N", "Ga", "N", "Ga", "N", "Ga", "N", "Al", "N", "Ga", "N", "Ga", "N", "In", "N", "Al", "N", "Ga", "N", "Ga", "N", "Al", "N", "In", "N", "Al", "N", "In", "N", "Al", "N", "Ga", "N", "Al", "N", "Ga", "N", "Al", "N", "Ga", "N", "Ga", "N", "Ga", "N", "Ga", "N", "Ga", "N", "Al", "N", "In", "N", "Al", "N", "Ga", "N"], "positions_A": [[0.004, 1.837, 1.272], [0.036, 1.854, 3.171], [1.59, 0.916, 3.771], [1.558, 0.897, 0.693], [0.008, 1.84, 6.3], [0.004, 1.841, 8.246], [1.594, 0.918, 8.867], [1.627, 0.935, 5.672], [-1.596, 4.592, 1.271], [-1.597, 4.593, 3.182], [-0.005, 3.673, 3.758], [-0.037, 3.655, 0.704], [-1.592, 4.592, 6.301], [-1.624, 4.574, 8.258], [-0.006, 3.675, 8.879], [-0.002, 3.676, 5.651], [3.18, 1.845, 1.264], [3.147, 1.861, 3.213], [4.774, 0.922, 3.787], [4.807, 0.941, 0.676], [3.174, 1.842, 6.308], [3.175, 1.878, 8.216], [4.767, 0.924, 8.853], [4.738, 0.937, 5.739], [1.601, 4.588, 1.263], [1.597, 4.553, 3.218], [3.188, 3.675, 3.786], [3.222, 3.694, 0.616], [1.592, 4.583, 6.311], [1.621, 4.569, 8.273], [3.185, 3.67, 8.855], [3.184, 3.634, 5.678], [0.004, 1.837, 11.409], [0.036, 1.854, 13.307], [1.59, 0.916, 13.907], [1.558, 0.897, 10.829], [-1.596, 4.592, 11.408], [-1.597, 4.593, 13.318], [-0.005, 3.673, 13.894], [-0.037, 3.655, 10.84], [3.18, 1.845, 11.401], [3.147, 1.861, 13.349], [4.774, 0.922, 13.923], [4.807, 0.941, 10.812], [1.601, 4.588, 11.399], [1.597, 4.553, 13.354], [3.188, 3.675, 13.922], [3.222, 3.694, 10.752], [0.026, 1.814, 16.508], [0.099, 1.88, 18.461], [1.624, 0.927, 19.114], [1.639, 0.905, 15.818], [0.027, 1.839, 21.798], [0.023, 1.716, 23.905], [1.593, 0.897, 24.403], [1.734, 0.862, 21.06], [-1.614, 4.592, 16.551], [-1.604, 4.59, 18.503], [0.023, 3.691, 19.107], [0.028, 3.698, 16.044], [-1.592, 4.614, 21.705], [-1.692, 4.7, 23.61], [-0.023, 3.723, 24.433], [0.009, 3.824, 21.083], [3.166, 1.843, 16.458], [3.085, 1.907, 18.334], [4.741, 0.92, 19.133], [4.732, 0.879, 15.919], [3.168, 1.834, 21.797], [3.129, 1.817, 23.723], [4.748, 0.894, 24.417], [4.64, 0.86, 21.237], [1.615, 4.572, 16.526], [1.622, 4.486, 18.393], [3.174, 3.655, 19.148], [3.155, 3.657, 15.843], [1.598, 4.597, 21.753], [1.677, 4.639, 23.629], [3.181, 3.688, 24.351], [3.181, 3.662, 21.146], [0.026, 1.814, 26.999], [0.099, 1.88, 28.952], [1.624, 0.927, 29.605], [1.639, 0.905, 26.308], [-1.614, 4.592, 27.042], [-1.604, 4.59, 28.994], [0.023, 3.691, 29.597], [0.028, 3.698, 26.534], [3.166, 1.843, 26.949], [3.085, 1.907, 28.825], [4.741, 0.92, 29.624], [4.732, 0.879, 26.41], [1.615, 4.572, 27.016], [1.622, 4.486, 28.884], [3.174, 3.655, 29.639], [3.155, 3.657, 26.334]]}, "superlattice_after_relaxing": {"cell_A": [[6.364, 0.0, 0.0], [-3.182, 5.511, 0.0], [0.0, 0.0, 30.941]], "symbols": ["Al", "N", "Al", "N", "Ga", "N", "Ga", "N", "Al", "N", "Al", "N", "Ga", "N", "Ga", "N", "Ga", "N", "Ga", "N", "Al", "N", "Ga", "N", "Ga", "N", "Al", "N", "Ga", "N", "Al", "N", "Al", "N", "Al", "N", "Al", "N", "Al", "N", "Ga", "N", "Ga", "N", "Ga", "N", "Al", "N", "Ga", "N", "Ga", "N", "In", "N", "Al", "N", "Ga", "N", "Ga", "N", "Al", "N", "In", "N", "Al", "N", "In", "N", "Al", "N", "Ga", "N", "Al", "N", "Ga", "N", "Al", "N", "Ga", "N", "Ga", "N", "Ga", "N", "Ga", "N", "Ga", "N", "Al", "N", "In", "N", "Al", "N", "Ga", "N"], "positions_A": [[0.027, 1.837, 1.288], [0.058, 1.856, 3.185], [1.601, 0.907, 3.795], [1.566, 0.89, 0.649], [0.016, 1.835, 6.326], [0.011, 1.839, 8.271], [1.601, 0.918, 8.902], [1.636, 0.928, 5.693], [-1.58, 4.582, 1.247], [-1.583, 4.586, 3.171], [0.004, 3.668, 3.785], [-0.025, 3.64, 0.641], [-1.584, 4.588, 6.332], [-1.618, 4.573, 8.286], [0.002, 3.674, 8.91], [0.004, 3.672, 5.673], [3.172, 1.836, 1.294], [3.149, 1.856, 3.236], [4.787, 0.917, 3.794], [4.815, 0.928, 0.8], [3.184, 1.838, 6.33], [3.182, 1.877, 8.239], [4.774, 0.923, 8.887], [4.747, 0.934, 5.751], [1.6, 4.559, 1.287], [1.605, 4.538, 3.238], [3.2, 3.669, 3.804], [3.224, 3.678, 0.622], [1.602, 4.58, 6.333], [1.629, 4.568, 8.296], [3.191, 3.668, 8.886], [3.196, 3.631, 5.695], [0.006, 1.841, 11.45], [0.034, 1.861, 13.348], [1.588, 0.918, 13.946], [1.561, 0.9, 10.865], [-1.593, 4.592, 11.444], [-1.595, 4.596, 13.35], [-0.006, 3.68, 13.944], [-0.033, 3.656, 10.87], [3.186, 1.848, 11.445], [3.152, 1.865, 13.396], [4.78, 0.925, 13.988], [4.811, 0.943, 10.845], [1.603, 4.591, 11.437], [1.597, 4.56, 13.39], [3.189, 3.685, 13.962], [3.225, 3.695, 10.783], [0.021, 1.861, 16.494], [0.09, 1.905, 18.445], [1.614, 0.933, 19.081], [1.619, 0.936, 15.837], [0.015, 1.842, 21.771], [0.015, 1.718, 23.886], [1.587, 0.899, 24.376], [1.721, 0.865, 21.036], [-1.597, 4.598, 16.489], [-1.604, 4.597, 18.458], [0.007, 3.706, 19.098], [0.023, 3.705, 15.836], [-1.607, 4.62, 21.682], [-1.703, 4.701, 23.592], [-0.03, 3.726, 24.402], [-0.003, 3.831, 21.074], [3.158, 1.863, 16.457], [3.077, 1.914, 18.328], [4.738, 0.918, 19.092], [4.741, 0.908, 15.952], [3.158, 1.84, 21.759], [3.121, 1.82, 23.695], [4.737, 0.896, 24.389], [4.631, 0.863, 21.206], [1.593, 4.573, 16.466], [1.592, 4.484, 18.345], [3.161, 3.67, 19.1], [3.154, 3.67, 15.849], [1.59, 4.603, 21.727], [1.673, 4.641, 23.608], [3.172, 3.687, 24.332], [3.17, 3.672, 21.113], [0.021, 1.807, 26.957], [0.1, 1.864, 28.901], [1.599, 0.918, 29.604], [1.639, 0.901, 26.285], [-1.611, 4.591, 27.017], [-1.593, 4.586, 28.979], [0.017, 3.654, 29.581], [0.025, 3.693, 26.507], [3.161, 1.831, 26.942], [3.083, 1.881, 28.835], [4.763, 0.912, 29.618], [4.724, 0.873, 26.391], [1.605, 4.567, 26.999], [1.608, 4.477, 28.877], [3.178, 3.652, 29.592], [3.15, 3.65, 26.33]]}, "run_times": ["r²SCAN+rVV10 relaxation of a strained layer in VASP, 2 runs (32 atoms): 1,260 to 1,580 s each on 16 vCPUs (AMD EPYC, Intel Xeon).", "r²SCAN and HSE06 levels of a strained layer in VASP, 2 runs (32 atoms): 1,500 to 2,213 s each on 16 vCPUs (AMD EPYC).", "r²SCAN levels of a strained layer, without and with spin–orbit coupling, in VASP, 2 runs (32 atoms): 656 to 981 s each on 16 vCPUs (AMD EPYC, Intel Xeon).", "r²SCAN relaxation of the superlattice in VASP, 3 runs (96 atoms): 2,496 to 4,725 s each on 60 vCPUs (AMD EPYC)."]}